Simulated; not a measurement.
{"formula": "CoAu5Zn6", "space_group": "C2/m", "property": "magnetic ground state among collinear orders", "method": {"name": "r²SCAN", "program": "dft", "known_error": "On metals of V to Ni other than oxides and halides in our tests, it told rightly whether a magnet has a net moment or is an antiferromagnet in 82 of 96, made strong magnets' net moments 14% too large on average, and gave moments to 13 of 22 that have no magnetic order. Its competing phases and elements may have used any of our builds. Put on one zero, their energies agreed within 0.13 meV per atom in nine of ten, but about one magnetic run in fifty ended in another state."}, "notes": ["The moments are spins alone, and a site's is that within a sphere whose radius is about 0.4 of its atom's shortest bond.", "The values with spin–orbit coupling rest on a further run, with no atom moved and the spins started along c. All the others leave it out.", "The crystal's structure is within 0.1 Å of space group Immm.", "r²SCAN puts the magnetic metals Cr, Fe and Co too low in energy beside many of their compounds, so one that has been made can seem unstable, most of all where that element is among its competing phases.", "Plain r²SCAN's moments in the antiferromagnetic metals that we tested were about right where the measured ones are large, but 1 to 2 μB too high where those are about 2 μB or less. Plain r²SCAN also gives moments, small or large, to many metals that have no magnetic order."], "caution": "Some of these results are doubtful; see the notes after them.", "values": {"magnetic_order": "antiferromagnetic", "kind_of_order_is_decided_in_this_method": true, "net_moment_μB_per_formula_unit": 0.0, "site_moments_μB": {"Co": [1.77, -1.77]}, "with_spin_orbit": {"sizes_of_spin_moments_μB": {"Co": 1.78}}, "without_it_on_the_same_k_points": {"sizes_of_spin_moments_μB": {"Co": 1.78}}, "list_of_orders": [{"order": "the ground state's order (spins opposed in all of the Co–Co pairs at 4.33 Å, none at 6.36 Å and none at 7.60 Å)", "energy_meV_per_magnetic_atom": -12.4}, {"order": "spins opposed in all of the Co–Co pairs at 4.33 Å, none at 6.36 Å and all at 7.60 Å", "energy_meV_per_magnetic_atom": -9.5}, {"order": "spins opposed in none of the Co–Co pairs at 4.33 Å, none at 6.36 Å and all at 7.60 Å", "energy_meV_per_magnetic_atom": -6.1}, {"order": "parallel spins", "energy_meV_per_magnetic_atom": 0}]}, "structure": {"cell": {"a": 13.725, "b": 6.45, "c": 4.306, "beta": 108.08}, "sites": [["Co", "2a", 0, 0, 0], ["Au", "2b", 0, 0.5, 0], ["Au", "4i", 0.1648, 0, 0.6653], ["Au", "4i", 0.3256, 0, 0.3254], ["Zn", "4h", 0, 0.2416, 0.5], ["Zn", "8j", 0.1588, 0.2461, 0.1592]], "relaxed_in": "r²SCAN", "starting_structure": "a calculated one from the Alexandria database"}, "ground_state": {"method": "r²SCAN", "program": "dft", "energy_above_hull_meV_per_atom": 31}, "notes_on_the_results": {"notes": ["By their coarse meshes of k-points, the list's energies can be several meV off.", "Spins are opposed in all of the Co–Co pairs at 4.31 Å.", "This is the lowest state found from seven collinear starts. The list's distances and energies, per Co, are from rougher runs with fewer k-points, on the structure relaxed from parallel spins. With the two compared states relaxed and with the full k-points, this state lies 8.8 meV per Co below parallel spins. The list leaves out further states, from +24 up."]}}